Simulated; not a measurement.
{"formula": "Sr2BiFeO6", "space_group": "I4/m", "property": "magnetocrystalline anisotropy and orbital moments", "method": {"name": "r²SCAN with spin–orbit coupling, in the projected form, by second variation", "program": "dft", "known_error": "On insulators with first-row d³ or high-spin d⁵ ions in our tests, it missed the measured anisotropy by up to 0.35 meV per magnetic atom. On eight of those in the DFT code, second variation missed by up to 0.13 meV, which was half of that crystal's measured value, and gave the wrong sign for one with a tiny anisotropy. r²SCAN has no unique form for spins that can tilt. On 60 random magnets with small cells, in the DFT code but with older PAW data and coarser k-meshes, the spin–orbit part in its multicollinear form, which we trust less, differed from the projected form's by a median of 21%, and had the other sign for 6. In the projected form, second variation came within 10% of self-consistent runs for 56 of the 58 of those that had both."}, "notes": ["These values belong to the calculated collinear order, which may well not be the real one, and another order would have others.", "With so heavy an element, second variation can be a third off a self-consistent result.", "None of the insulators with first-row d³ or high-spin d⁵ ions that we set against measurement had a measured anisotropy over 0.3 meV per magnetic atom. Where the calculated one was larger, PBE and r²SCAN have differed by as much as a factor of two or three.", "The anisotropy is for 0 K, and includes the dipolar energy. We haven't tested the orbital moments against measurements.", "An element's sites are numbered as they come in the structure.", "The remaining notes are on the crystal's structure and ground state.", "In our tests on oxides, the gap in r²SCAN with a U missed measured ones by 0.5 eV on average, and was about as often too wide as too narrow.", "r²SCAN+U can choose the wrong magnetic order, or give one to a crystal that really has none."], "caution": "The crystal's structure or ground state is in some doubt; see the notes after the results.", "values": {"anisotropy_constant_MJ_per_m3": -1.14, "anisotropy_energy_meV_per_magnetic_atom": -0.94, "easy_plane_at_right_angles_to": "c", "direction_is_clear_of_the_known_error": true, "orbital_moments_μB": {"spins along c": {"Fe": 0.014}, "spins along a": {"Fe": 0.014}}}, "structure": {"cell": {"a": 5.676, "c": 8.215}, "sites": [["Sr", "4d", 0, 0.5, 0.25], ["Bi", "2a", 0, 0, 0], ["Fe", "2b", 0, 0, 0.5], ["O", "4e", 0, 0, 0.255], ["O", "8h", 0.2039, 0.3076, 0]], "relaxed_in": "r²SCAN+U (U = 2.5 eV on Fe)", "starting_structure": "a calculated one from the Alexandria database"}, "ground_state": {"method": "r²SCAN+U", "program": "dft", "energy_above_hull_meV_per_atom": 6, "magnetic_order": "antiferromagnetic"}, "notes_on_the_results": {"notes": ["In the calculated order, spins are parallel out to 5.68 Å, and opposed in all of the Fe–Fe pairs at 5.74 Å and in none at 8.03 Å. The real crystal's pattern can be another.", "Spin–orbit coupling is added to the collinear state by second variation. In r²SCAN the spin moments within atomic spheres are Fe ±3.81, O2 ±0.07 μB. This calculation leaves out the U, so its moments and gap differ from the ground state's. Without spin–orbit coupling, and on a rough k-mesh, the gap is about 0.5 eV.", "The spins lie in the plane at right angles to c. Along c they cost 0.94 meV per magnetic atom more, so K = −1.14 MJ/m³.", "In meV per magnetic atom, the energy along a less that along c is made of −0.90 from spin–orbit coupling in second variation and −0.04 from the dipolar fields between the atoms (without a sample's shape). Half the change in each element's spin–orbit energy is Sr +0.00, Bi −0.72, Fe −0.20, O +0.00. That splits what two elements cause together equally between them, and would add up to the first part if second order were exact.", "Orbital moments are means over a site's atoms, projected on orthogonalised (Löwdin) atomic orbitals, in second variation, and positive where parallel to the atom's spin.", "The dipolar part is summed over the spin density of the run without spin–orbit coupling. It leaves out each atom's field on itself, taking an atom to be all the points that lie nearest to it.", "In its projected form, r²SCAN sees the spin density only along the direction that is being tested, so a tilt of the spins away from that direction has no exchange field.", "The finest k-mesh has 512 points, with a smearing of 0.05 eV. The directions are compared by their free energies at that smearing. The PAW data and the cutoff, of 594 eV, are the defaults of the DFT code.", "The remaining notes are on the crystal's structure and ground state.", "The crystal lies 6 meV per atom above another structure of this formula, one from Alexandria in space group P2_1/c.", "In rougher runs, whose k-points may differ, another magnetic order lies only 2.7 meV per Fe above the one that is given, and has a gap in r²SCAN+U that is about 0.4 eV wider."]}, "run_times": {"this_property": ["r²SCAN single point, 2 runs (20 atoms, spin-polarised): 18 s (32 k-points) and 20 s (64 k-points) on 4 vCPUs (Intel Xeon).", "NumPy and SciPy, dipolar sum over the spin density: 13 s on 4 vCPUs (Intel Xeon).", "r²SCAN single point with force-theorem magnetic anisotropy, continued from the converged state, 2 runs (20 atoms, 64 k-points, spin-polarised): 68 s and 3.8 min (512-point k-mesh for the non-self-consistent bands) on 4 vCPUs (Intel Xeon).", "Together these used 23 vCPU-minutes."]}}